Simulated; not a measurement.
{"formula": "Ca2Ni4Sb3As", "space_group": "P-4m2", "property": "relaxed structure and formation energy", "method": {"name": "r²SCAN", "program": "dft", "known_error": "On compounds other than oxides and halides in our tests, it missed measured formation enthalpies by 0.06 eV per atom and volumes by 1.6% on average. Its competing phases and elements may have used any of our builds. Put on one zero, their energies agreed within 0.13 meV per atom in nine of ten, but about one magnetic run in fifty ended in another state."}, "notes": ["A learned potential took the relaxation's first steps, and DFT finished it. No distortion of lower symmetry was looked for, except any that an order of spins or orbitals brings, so the crystal may be unstable against one.", "The values with spin–orbit coupling rest on a further run, with no atom moved. All the others leave it out.", "The hull is built from a list of measured and predicted phases of these elements, in the same method. Most of those were relaxed by a learned potential and then loosely by DFT, which in a few left the potential's cell as it was.", "In our tests the cohesive energies of 22 transition metals missed by 0.4 eV per atom on average, and a compound carries its elements' errors in proportion.", "The states at the Fermi level are averaged over about 0.1 eV.", "A label such as Ni1 counts that element's sites, in the structure's order.", "Our list of phases has no other structure of this formula, so none was compared."], "values": {"formation_energy_eV_per_atom": -0.569, "energy_above_hull_meV_per_atom": 35, "cohesive_energy_eV_per_atom": 3.9, "band_gap_eV": 0.0, "states_at_fermi_level_per_eV_per_atom": 0.52, "unenhanced_sommerfeld_coefficient_mJ_per_K2_per_mol_of_atoms": 1.22, "density_g_per_cm3": 6.64, "volume_Å3_per_atom": 18.88, "magnetic_order": "none", "formation_energy_with_spin_orbit_eV_per_atom": -0.567, "band_gap_with_spin_orbit_eV": 0.0, "states_at_fermi_level_with_spin_orbit_per_eV_per_atom": 0.52, "dimensions_of_bonding": 3, "is_polar": false, "nearest_neighbours_Å": {"Ni–As": 2.47, "Ni–Sb": 2.47, "Ca–Sb": 3.29}, "neighbours": {"Ca": "6 Sb (4 at 3.29 and 2 at 3.32 Å), 8 Ni (4 at 3.31 and 4 at 3.34 Å) and 2 As at 3.32 Å [1 more Sb at 3.82 Å]", "Ni1 and Ni2": "4 Sb at 2.54 Å, 4 Ni at 3.07 Å and 4 Ca at 3.31 Å", "Ni3": "3 Sb (2 at 2.47 and 1 at 2.50 Å), 2 As at 2.47 Å and 4 Ca at 3.34 Å", "Sb1": "4 Ni at 2.47 Å and 4 Ca at 3.32 Å", "Sb2": "5 Ni (1 at 2.50 and 4 at 2.54 Å) and 4 Ca at 3.29 Å [1 more Ca at 3.82 Å]", "As": "4 Ni at 2.47 Å and 4 Ca at 3.32 Å"}, "lowest_mixture_of_other_formulas": [{"formula": "NiSb", "space_group": "P6_3/mmc", "share_of_atoms": 0.375, "formation_energy_eV_per_atom": -0.255, "structure_is_from": "the Materials Project"}, {"formula": "Ca2Ni7As4", "space_group": "Pmn2_1", "share_of_atoms": 0.325, "formation_energy_eV_per_atom": -0.59, "structure_is_by_analogy": true}, {"formula": "Ca4Sb3", "space_group": "Pbam", "share_of_atoms": 0.263, "formation_energy_eV_per_atom": -1.208, "structure_is_by_analogy": true}, {"formula": "Ni", "share_of_atoms": 0.037}], "energy_above_that_mixture_meV_per_atom": 35}, "structure": {"cell": {"a": 4.342, "c": 10.015}, "sites": [["Ca", "2g", 0, 0.5, 0.2494], ["Ni", "1a", 0, 0, 0], ["Ni", "1b", 0.5, 0.5, 0], ["Ni", "2g", 0, 0.5, 0.6181], ["Sb", "1c", 0.5, 0.5, 0.5], ["Sb", "2g", 0, 0.5, 0.868], ["As", "1d", 0, 0, 0.5]], "relaxed_in": "r²SCAN", "before_relaxation": {"source": "a calculated one from the Alexandria database", "space_group": "P-4m2", "cell": {"a": 4.39, "c": 10.044}, "sites": [["Ca", "2g", 0, 0.5, 0.2475], ["Ni", "1a", 0, 0, 0], ["Ni", "1b", 0.5, 0.5, 0], ["Ni", "2g", 0, 0.5, 0.6184], ["Sb", "1c", 0.5, 0.5, 0.5], ["Sb", "2g", 0, 0.5, 0.8683], ["As", "1d", 0, 0, 0.5]]}}, "notes_on_the_results": {"notes": ["The formation energy is relative to fcc Ca, ferromagnetic fcc Ni, rhombohedral Sb and black As (not its usual form).", "No lower state came from starting with parallel or opposed spins."]}, "run_times": {"relaxation_and_ground_state": ["The learned potential PET-OMat, first guess at the structure, which DFT may not use (10 atoms): 10 s on 4 vCPUs (AMD EPYC).", "r²SCAN single point, 12 runs (10 atoms): from 17 s (192 k-points, light settings) to 39 s (192 k-points, spin-polarised, light settings) on 4 vCPUs (AMD EPYC), summing to 5.4 min.", "r²SCAN single point, 2 runs (20 atoms, spin-polarised, light settings): 16 s (98 k-points) and 31 s (128 k-points) on 16 vCPUs (AMD EPYC).", "r²SCAN relaxation (10 atoms, 196 k-points, 4 steps): 41 s on 4 vCPUs (AMD EPYC).", "r²SCAN single point with band energies (10 atoms, 256 k-points, bands at 126 k-points): 20 s on 16 vCPUs (AMD EPYC).", "r²SCAN single point with density of states (10 atoms, 147 k-points, 1,176-point k-mesh for the density of states): 60 s on 4 vCPUs (Intel Xeon).", "r²SCAN+SOC single point with density of states (10 atoms, 147 k-points, 1,176-point k-mesh for the density of states): 40 s on 16 vCPUs (AMD EPYC).", "Together these used 58 vCPU-minutes."]}}